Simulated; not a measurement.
{"formula": "Yb", "space_group": "Fm-3m", "property": "sound speeds, the Debye temperature, and rough estimates of the thermal conductivity", "method": {"name": "Christoffel's equation for sound, starting from the crystal as relaxed in revPBE", "program": "dft", "run_in": "revPBE", "by_quantity": ["Debye temperature, longitudinal speed of sound, transverse speed of sound: revPBE, from the elastic constants"], "in_general": "The elastic constants, from strained cells in the ground state's own method, give the speeds and the Debye temperature. Cahill's model gives the conductivity of a glass, and Slack's formula a rough one for the crystal, with no scattering calculated and the anharmonicity guessed from Poisson's ratio. In our test on 51 measured crystals, with r²SCAN's elastic constants, Slack's was typically off by a factor of 2.6, either way. The ground state's own program gives the stresses. Our own scripts fit the elastic constants to them, and apply the published formulas."}, "values": {"longitudinal_sound_speed_of_a_polycrystal_in_km/s": 2.1, "shear_sound_speed_of_a_polycrystal_in_km/s": 1.26, "Debye_mean_of_the_sound_speeds_in_km/s": 1.29, "highest_sound_speed_in_any_direction_in_km/s": 2.56, "lowest_sound_speed_in_any_direction_in_km/s": 0.72, "acoustic_impedance_of_a_polycrystal_in_MRayl": 16.0, "Debye_temperature_from_the_elastic_constants_in_K": 115, "least_lattice_thermal_conductivity_at_300_K_by_Cahill's_model_in_W/(m_K)": 0.23, "lattice_thermal_conductivity_at_300_K_by_Slack's_formula_in_W/(m_K)": null}, "structure": {"cell": {"a": 5.327}, "sites": [["Yb", "4a", 0, 0, 0]], "relaxed_in": "revPBE", "starting_structure": "a measured one from the Crystallography Open Database"}, "notes_on_the_results": {"notes": ["Sound, from the elastic constants by the DFT code's revPBE: in a polycrystal 2.10 km/s lengthwise and 1.26 in shear, from a bulk modulus of 17.6 GPa, a shear modulus of 12.0 GPa and a density of 7.60 g/cm³. Its acoustic impedance is 16.0 MRayl.", "The three waves' speeds in km/s are 1.78, 1.78 and 1.74 along a. Over all directions they range from 0.72 to 2.56.", "Debye temperature: 115 K, from a mean speed of 1.29 km/s, which is over the single crystal's directions and weights the slowest waves most.", "Cahill's model gives 0.23 W/(m K) at 300 K for the conductivity that its lattice would have as a glass, which is roughly the least that it could have.", "In revPBE it is a metal, whose electrons carry and scatter heat, so Slack's estimate is left out."]}, "run_times": {"this_calculation": ["revPBE relaxation in a fixed cell for the elastic constants, 2 runs (1 atom, 22×22×22 k-mesh, 1 step): 18 to 21 s each on 4 vCPUs (AMD EPYC)."]}}